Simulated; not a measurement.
{"title": "Electromigration barriers: the Si vacancy on Pd2Si(10-11)", "crystal": {"formula": "Pd2Si", "structure": "Fe2P type", "space group": "P-62m (189)", "r²SCAN conventional cell's edges in Å, and its angles": [6.471, 6.471, 3.501, 90.0, 90.0, 120.0]}, "face": "An ideal cut, bare and relaxed, with no search for a reconstruction or segregation. It has Pd outermost. Of this plane's 8 ideal cuts it's the lowest in r²SCAN, at the exact composition. Those cuts are all between whole layers. A face with only part of its top layer wasn't among them, and can be lower.", "method": "Plane-wave PAW DFT, in a periodic slab of 87 atoms, 9.0 Å thick, with its lowest layers held, about 15 Å of vacuum and a dipole correction, at the perfect crystal's lattice at 0 K, with no spin–orbit coupling or zero-point energy. The learned potential PET-MAD proposed the starting structures, and gives none of the values. Structures and vibrations are r²SCAN's, without spin, with 0.25 eV of Gaussian smearing and k-points about 0.24 Å⁻¹ apart. Energies are single points on an interpolated mesh that is twice as fine, extrapolated from 0.15 eV of smearing to none, each with a search for lower electronic and magnetic states at 0.27 Å⁻¹. PBEsol and RPBE take those structures, scaled to their own volumes of the crystal. The smooth cutoff's middle is 390 eV in r²SCAN and 360 eV in the others. The vibrations of form 2, the saddle of hop 10 and the saddle of hop 11 were run separately, in 22 minutes on an H100, and aren't among its listed runs.", "lab_check": "This method missed its lab check. The main method differed from 11 measured barriers of a metal's own adatom, on faces of Al, Cu, Ir, Rh and W, by 22% on average (9 too high), and gave no value for 1 more. Our limit for passing is 20%. Vacancies, formation energies and compounds' faces are unchecked.", "our_tests": "In r²SCAN, on pure metals, larger slabs moved 47 defects' easiest barriers on average by 5% of their mean size (0.29 eV at most, and 8 by over 10%), their formation energies by 10% (0.22 eV, and 22), and 39 activation energies by 4% (0.28 eV, and 7). Denser k-points moved barriers and activation energies by under 1% on average, and δD's prefactor by up to twofold. Compounds' faces weren't tested so. A search can miss a lower form or route. ", "about": "As this defect travels it carries 1 Si atom the other way. A migration barrier is the highest saddle of the lowest route found on which the defect advances without end, over the lowest form that has the same atoms, which needn't lie on that route. How much it carries depends on its number too, so the activation energy adds its formation energy, with atoms taken from or given to the bulk. That is an effective energy at 300 °C, with the chemical potentials that the bulk's single defects set at the exact composition. δD is its number per area in equilibrium, with its vibrations' entropy, times its diffusion coefficient and an atom's volume, on a terrace with no steps or thermal expansion. Neither δD nor the activation energy is given where it forms for under 0.15 eV in this slab, since a face with so cheap a defect wouldn't stay as it was cut. Rates are from classical harmonic transition-state theory, with the forms in equilibrium with each other, and are poor for barriers under about 0.15 eV. All methods use r²SCAN's vibrations of all the free atoms, in which any mode under 0.4 THz counts as that, but for a saddle's unstable one. Diffusion is that of a walk on the listed hops. A hop with no prefactor of its own takes that of r²SCAN's limiting one, and a form with no vibrations of its own takes the entropy of r²SCAN's lowest. The walk's count of parallel paths can be threefold off. The temperatures stand for a working chip, an accelerated test and the hottest step in making its wiring, at zero pressure. The current's force isn't calculated here. Lengths are in Å, volumes in Å³, charges in e and moments in μB. Directions have three indices. Bader charges are rough, and are left out where the program found their basins unstable.", "search": {"about": "The potential tried hops of near atoms of either element into an empty site, and of two in a chain where one alone fell back. The defect had to stay within about 5 Å across, with at most three further misplaced atoms or empty sites, and no deeper than 1.6 Å. That width left out its displaced neighbours. It sought no saddle over 7 eV. r²SCAN screened the likely hops by single points, and refined the lowest routes by climbing-image elastic bands.", "on the potential": {"forms": 58, "elastic bands": 201}, "in r²SCAN": {"single points": 46, "relaxations": 13, "elastic bands": 19}}, "supercell": [[9.7071, 6.6082, 0.0], [-9.7071, 6.6082, 0.0], [0.0, 0.0, 24.0]], "top layers of the clean face, in r²SCAN": {"Si": {"mean Bader charge": 0.74}, "Pd": {"mean Bader charge": -0.46}}, "forms, with energies over each method's lowest": [{"form": 1, "energy, eV": {"r²SCAN": 0.0, "PBEsol": 0.0, "RPBE": 0.02}, "in r²SCAN": {"parts": [{"part": "Si vacancy", "site's depth under the top": 0.6, "neighbours": {"Pd": "1 at 2.30, 1 at 2.42, 2 at 2.43, 1 at 2.47", "Si": "1 at 2.72"}, "neighbours in the perfect cell": {"Pd": "1 at 2.33, 1 at 2.35, 1 at 2.38, 1 at 2.42, 1 at 2.49", "Si": "1 at 2.88"}, "neighbours' mean Bader charges": {"Pd": -0.35, "Si": 0.73}}], "structure": {"elements, in order": "Si12Pd24Si17Pd33", "positions": [[-6.4714, 4.4824, 6.5], [3.2357, 7.9219, 8.4796], [0.0, 10.4338, 8.9745], [-6.4714, 6.3375, 9.4694], [6.4714, 4.4824, 6.5], [-3.2357, 7.9219, 8.4796], [3.2357, 3.8256, 8.9745], [6.4714, 6.3375, 9.4694], [0.0, 4.4824, 6.5], [0.0, 1.3137, 8.4796], [-3.2357, 3.8256, 8.9745], [0.0, 6.3375, 9.4694], [0.8564, 10.7643, 6.7039], [-1.2734, 6.7081, 7.1737], [-1.7129, 9.5063, 7.4898], [-4.5091, 5.6962, 7.8059], [0.8564, 8.2482, 8.2757], [2.5469, 10.4338, 8.9745], [0.8564, 12.6194, 9.6732], [-1.2734, 8.5631, 10.1431], [4.0921, 4.1561, 6.7039], [-7.7448, 6.7081, 7.1737], [1.5228, 2.8981, 7.4898], [-1.2734, 12.3044, 7.8059], [-5.615, 8.2482, 8.2757], [-3.9245, 10.4338, 8.9745], [4.0921, 6.0112, 9.6732], [1.9623, 1.9549, 10.1431], [-2.3793, 4.1561, 6.7039], [5.198, 6.7081, 7.1737], [4.7585, 9.5063, 7.4898], [1.9623, 5.6962, 7.8059], [-2.3793, 1.64, 8.2757], [-0.6888, 3.8256, 8.9745], [-2.3793, 6.0112, 9.6732], [5.198, 8.5631, 10.1431], [3.2107, 9.7503, 11.3799], [-0.014, 12.2986, 11.9915], [0.0402, 8.2982, 12.6122], [-6.5992, 5.0181, 14.3331], [3.3137, 7.6347, 14.9206], [-3.2334, 9.7765, 11.3753], [3.2234, 5.7061, 11.9528], [-6.4394, 8.1646, 12.5016], [6.4687, 4.9623, 14.3221], [-3.1206, 7.5943, 14.9233], [3.2046, 3.149, 14.9534], [-0.0179, 3.1577, 11.3543], [-3.2496, 5.7138, 11.966], [6.5063, 8.1616, 12.4836], [-0.0821, 5.031, 14.3038], [0.1153, 0.9787, 14.9516], [-3.2908, 3.0916, 14.931], [-4.9454, 4.7608, 10.4295], [1.9351, 7.5621, 10.7995], [0.8421, 10.1371, 11.2623], [-7.1441, 5.7237, 11.949], [-2.3974, 7.8852, 12.5956], [-1.3491, 10.4516, 13.0377], [1.601, 6.6477, 13.5502], [2.0491, 9.4322, 13.6947], [0.7714, 11.9482, 14.2476], [-0.7307, 7.4166, 14.7509], [4.1412, 9.7736, 15.4912], [-1.697, 11.3764, 10.4301], [-4.5207, 7.5585, 10.7936], [4.0854, 3.5053, 11.3175], [5.8128, 5.7149, 11.9279], [0.8504, 1.2939, 12.6018], [1.8282, 3.9201, 13.0323], [-4.9034, 6.6267, 13.5651], [-4.4505, 9.3765, 13.8395], [4.0652, 5.2761, 14.251], [-7.1928, 7.481, 14.8569], [-2.2531, 9.7099, 15.4671], [1.5288, 4.7655, 10.4243], [-1.2993, 0.9465, 10.8053], [-2.3943, 3.5213, 11.322], [-0.6585, 5.7614, 11.9535], [4.1074, 7.8563, 12.5933], [-4.6683, 3.9058, 13.0323], [8.0419, 6.6253, 13.5583], [-1.2226, 2.7843, 13.8407], [-2.4741, 5.2613, 14.2966], [5.7235, 7.444, 14.8469], [0.9305, 3.1652, 15.487]]}}}, {"form": 2, "energy, eV": {"r²SCAN": 0.03, "PBEsol": 0.05, "RPBE": 0.0}, "in r²SCAN": {"parts": [{"part": "Si vacancy", "site's depth under the top": 0.6}, {"part": "Pd vacancy", "site's depth under the top": 0.0}, {"part": "Pd adatom", "height over the top": 0.59, "straight beneath": "no atom", "neighbours": {"Si": "1 at 2.30, 1 at 2.36", "Pd": "1 at 2.69, 1 at 2.79, 1 at 2.94"}}], "the parts' distances from each other": [2.33, 5.34, 3.23], "its vibrations' entropy over form 1's, in k": -1.1, "its share of these defects at 300 °C": 0.16}}, {"form": 3, "energy, eV": {"r²SCAN": 0.38, "PBEsol": 0.37, "RPBE": 0.32}, "in r²SCAN": {"parts": [{"part": "Si vacancy", "site's depth under the top": 0.5}, {"part": "Pd vacancy", "site's depth under the top": 0.0}, {"part": "Pd adatom", "height over the top": 0.22, "straight beneath": "Pd, 7.9 down", "neighbours": {"Si": "1 at 2.39, 1 at 2.41, 1 at 2.66", "Pd": "2 at 2.72, 1 at 2.94"}}], "the parts' distances from each other": [2.39, 4.76, 2.39]}}, {"form": 4, "energy, eV": {"r²SCAN": 0.42, "PBEsol": 0.42, "RPBE": 0.38}, "in r²SCAN": {"parts": [{"part": "Si vacancy", "site's depth under the top": 0.6}], "other atoms far off any site, with that distance": [["Pd", 1.77]]}}, {"form": 5, "energy, eV": {"r²SCAN": 0.43, "PBEsol": 0.42, "RPBE": 0.38}, "in r²SCAN": {"parts": [{"part": "Si vacancy", "site's depth under the top": 0.5}]}}, {"form": 6, "energy, eV": {"r²SCAN": 0.49, "PBEsol": 0.57}, "in r²SCAN": {"parts": [{"part": "Si vacancy", "site's depth under the top": 0.6}, {"part": "Pd vacancy", "site's depth under the top": 0.6}, {"part": "Pd adatom", "height over the top": 0.64, "straight beneath": "no atom", "neighbours": {"Si": "1 at 2.30, 1 at 2.33", "Pd": "1 at 2.72, 1 at 2.81, 1 at 3.03"}}], "the parts' distances from each other": [2.38, 5.32, 4.5]}}, {"form": 7, "energy, eV": {"r²SCAN": 0.66, "PBEsol": 0.75, "RPBE": 0.62}, "in r²SCAN": {"parts": [{"part": "Si vacancy", "site's depth under the top": 1.2}]}}, {"form": 8, "energy, eV": {"r²SCAN": 0.69, "PBEsol": 0.79, "RPBE": 0.58}, "in r²SCAN": {"parts": [{"part": "Si vacancy", "site's depth under the top": 0.5}, {"part": "Si vacancy", "site's depth under the top": 0.6}, {"part": "Si on Pd's site", "site's depth under the top": 0.0}, {"part": "Pd adatom", "height over the top": 0.63, "straight beneath": "Pd, 7.2 down", "neighbours": {"Si": "1 at 2.34, 1 at 2.38, 1 at 2.44", "Pd": "1 at 2.71, 1 at 2.90"}}], "the parts' distances from each other, from an antisite's lattice site": [3.74, 2.39, 3.1, 2.33, 4.34, 2.04], "other atoms far off any site, with that distance": [["Pd", 1.01], ["Si", 0.82]]}}, {"form": 9, "energy, eV": {"r²SCAN": 0.75, "PBEsol": 0.8, "RPBE": 0.66}, "in r²SCAN": {"parts": [{"part": "Si vacancy", "site's depth under the top": 0.6}, {"part": "Si vacancy", "site's depth under the top": 0.5}, {"part": "Si on Pd's site", "site's depth under the top": 0.0}, {"part": "Pd adatom", "height over the top": 0.2, "straight beneath": "Pd, 5.3 down", "neighbours": {"Si": "1 at 2.32, 1 at 2.33", "Pd": "1 at 2.78, 1 at 2.80, 1 at 2.96"}}], "the parts' distances from each other, from an antisite's lattice site": [3.74, 2.33, 2.24, 2.39, 4.04, 1.67], "other atoms far off any site, with that distance": [["Si", 0.84]]}}, {"form": 10, "energy, eV": {"r²SCAN": 0.88, "PBEsol": 0.97, "RPBE": 0.76}, "in r²SCAN": {"parts": [{"part": "Si vacancy", "site's depth under the top": 1.2}, {"part": "Pd vacancy", "site's depth under the top": 0.0}, {"part": "Pd adatom", "height over the top": 0.57, "straight beneath": "no atom", "neighbours": {"Si": "1 at 2.30, 1 at 2.34", "Pd": "1 at 2.72, 1 at 2.79, 1 at 2.97"}}], "the parts' distances from each other": [2.43, 4.16, 3.16]}}, {"form": 11, "energy, eV": {"r²SCAN": 0.92, "PBEsol": 1.04, "RPBE": 0.72}, "in r²SCAN": {"parts": [{"part": "Si vacancy", "site's depth under the top": 0.5}, {"part": "Pd vacancy", "site's depth under the top": 0.6}, {"part": "Pd adatom", "height over the top": 0.47, "straight beneath": "Pd, 7.7 down", "neighbours": {"Si": "1 at 2.30, 1 at 2.35", "Pd": "1 at 2.77, 1 at 2.85"}}], "the parts' distances from each other": [2.39, 4.52, 2.38]}}, {"form": 12, "energy, eV": {"r²SCAN": 1.0, "PBEsol": 1.11, "RPBE": 0.87}, "in r²SCAN": {"parts": [{"part": "Si vacancy", "site's depth under the top": 0.5}, {"part": "Si vacancy", "site's depth under the top": 1.2}, {"part": "Si on Pd's site", "site's depth under the top": 0.6}, {"part": "Pd adatom", "height over the top": 0.35, "straight beneath": "Pd, 7.6 down", "neighbours": {"Si": "1 at 2.32, 1 at 2.41, 1 at 2.43", "Pd": "1 at 2.73, 1 at 2.84, 1 at 2.98"}}], "the parts' distances from each other, from an antisite's lattice site": [4.04, 2.39, 4.24, 2.56, 3.49, 2.07], "other atoms far off any site, with that distance": [["Pd", 1.29], ["Si", 0.77]]}}], "hops, with energies likewise": [{"hop": 1, "from form": 4, "to form": 2, "moves": ["Pd goes 1.98 Å"], "saddle, eV": {"r²SCAN": 0.53, "PBEsol": 0.56, "RPBE": 0.44}}, {"hop": 2, "from form": 5, "to form": 3, "moves": ["Pd goes 2.4 Å, from Pd's site to off the sites"], "saddle, eV": {"r²SCAN": 0.65, "PBEsol": 0.7}}, {"hop": 3, "from form": 2, "to form": 6, "moves": ["Pd goes 2.84 Å, from Pd's site to Pd's site"], "saddle, eV": {"r²SCAN": 0.74, "PBEsol": 0.89, "RPBE": 0.65}}, {"hop": 4, "from form": 3, "to form": 9, "moves": ["Si goes 2.2 Å, from Si's site to Pd's site"], "saddle, eV": {"r²SCAN": 0.8, "PBEsol": 0.88, "RPBE": 0.72}}, {"hop": 5, "from form": 1, "to form": 9, "moves": ["Si goes 1.8 Å, from Si's site to Pd's site", "Pd goes 1.73 Å, from Pd's site to off the sites"], "saddle, eV": {"r²SCAN": 0.81, "PBEsol": 0.84, "RPBE": 0.72}}, {"hop": 6, "from form": 4, "to form": 8, "moves": ["Si goes 1.58 Å, from Si's site to Pd's site", "Pd goes 1.47 Å, from Pd's site to off the sites"], "saddle, eV": {"r²SCAN": 0.82, "PBEsol": 0.89, "RPBE": 0.69}}, {"hop": 7, "from form": 5, "to form": 11, "moves": ["Pd goes 2.41 Å, from Pd's site to off the sites"], "saddle, eV": {"r²SCAN": 1.12, "PBEsol": 1.18, "RPBE": 0.98}}, {"hop": 8, "from form": 5, "to form": 8, "moves": ["Si goes 2.42 Å, from Si's site to Pd's site", "Pd goes 1.99 Å, from Pd's site to off the sites", "Pd goes 1.41 Å, from Pd's site to off the sites"], "saddle, eV": {"r²SCAN": 1.16, "PBEsol": 1.31, "RPBE": 1.0}}, {"hop": 9, "from form": 5, "to form": 1, "moves": ["Si goes 3.83 Å, from Si's site to Si's site"], "saddle, eV": {"r²SCAN": 1.43, "PBEsol": 1.44, "RPBE": 1.35}, "r²SCAN Vineyard prefactor from form 1, THz": 21.0}, {"hop": 10, "from form": 10, "to form": 7, "moves": ["Pd goes 3.05 Å, from off the sites to Pd's site"], "saddle, eV": {"r²SCAN": 1.46, "PBEsol": 1.59, "RPBE": 1.34}, "r²SCAN Vineyard prefactor from form 1, THz": 54.0}, {"hop": 11, "from form": 10, "to form": 6, "moves": ["Si goes 3.66 Å, from Si's site to Si's site", "Pd goes 2.7 Å, from Pd's site to Pd's site"], "saddle, eV": {"r²SCAN": 1.51, "PBEsol": 1.68, "RPBE": 1.36}, "r²SCAN Vineyard prefactor from form 1, THz": 13.0}, {"hop": 12, "from form": 12, "to form": 11, "moves": ["Si goes 2.12 Å, from Pd's site to Si's site", "Pd goes 1.19 Å, from off the sites to Pd's site"], "saddle, eV": {"r²SCAN": 1.58, "PBEsol": 1.67, "RPBE": 1.43}, "r²SCAN Vineyard prefactor from form 1, THz": 34.0}, {"hop": 13, "from form": 7, "to form": 12, "moves": ["Si goes 2.63 Å, from Si's site to Pd's site", "Pd goes 2.02 Å, from Pd's site to off the sites", "Pd goes 1.35 Å, from Pd's site to off the sites"], "saddle, eV": {"r²SCAN": 1.58, "PBEsol": 1.73, "RPBE": 1.41}, "r²SCAN Vineyard prefactor from form 1, THz": 21.0}], "directions": {"along [010]": {"the hops in one period of r²SCAN's route, each in some orientation and sense": [9, 5, 4, 2], "limiting hop": {"r²SCAN": 9, "PBEsol": 9, "RPBE": 9}, "migration barrier, eV": {"r²SCAN": 1.43, "PBEsol": 1.44, "RPBE": 1.35, "spread": "0.09 eV, or 6% of their mean size"}, "activation energy, with its formation, eV": {"r²SCAN": 1.97, "PBEsol": 1.96, "RPBE": 1.71, "spread": "0.26 eV, or 14% of their mean size"}, "rates": {"r²SCAN unstable mode, i THz": 2.6, "r²SCAN Vineyard prefactor from form 1, in the fixed cell, THz": 21.0, "prefactor in a method with another limiting hop or lowest form, from r²SCAN's vibrations of those, as used, THz": {"RPBE": 65.0}, "log10 of the passages over one such saddle each way, per second, over the number of defects in the lowest form": {"100 °C": {"r²SCAN": -6.0, "PBEsol": -6.1, "RPBE": -4.4, "spread": 1.7}, "300 °C": {"r²SCAN": 0.7, "PBEsol": 0.7, "RPBE": 1.9, "spread": 1.2}, "400 °C": {"r²SCAN": 2.6, "PBEsol": 2.6, "RPBE": 3.7, "spread": 1.1}}}, "log10 of the defect's own diffusion coefficient at 300 °C, in cm²/s": {"r²SCAN": -13.7, "PBEsol": -13.8, "RPBE": -12.9}, "log10 of δD, in cm³/s": {"100 °C": {"r²SCAN": -33.9, "PBEsol": -34.5, "RPBE": -30.4, "spread": 4.1}, "300 °C": {"r²SCAN": -24.9, "PBEsol": -25.4, "RPBE": -22.6, "spread": 2.8}, "400 °C": {"r²SCAN": -22.3, "PBEsol": -22.8, "RPBE": -20.4, "spread": 2.4}}, "limiting saddle, in r²SCAN": {"moving atoms": [{"element": "Si", "off the straight line": 0.43, "neighbours": {"Pd": "1 at 2.29, 1 at 2.33, 1 at 2.52, 1 at 2.89", "Si": "1 at 2.93"}, "Bader charge": 0.65}], "structure": {"elements, in order": "Si12Pd24Si17Pd33", "positions": [[-6.4714, 4.4824, 6.5], [3.2357, 7.9219, 8.4796], [0.0, 10.4338, 8.9745], [-6.4714, 6.3375, 9.4694], [6.4714, 4.4824, 6.5], [-3.2357, 7.9219, 8.4796], [3.2357, 3.8256, 8.9745], [6.4714, 6.3375, 9.4694], [0.0, 4.4824, 6.5], [0.0, 1.3137, 8.4796], [-3.2357, 3.8256, 8.9745], [0.0, 6.3375, 9.4694], [0.8564, 10.7643, 6.7039], [-1.2734, 6.7081, 7.1737], [-1.7129, 9.5063, 7.4898], [-4.5091, 5.6962, 7.8059], [0.8564, 8.2482, 8.2757], [2.5469, 10.4338, 8.9745], [0.8564, 12.6194, 9.6732], [-1.2734, 8.5631, 10.1431], [4.0921, 4.1561, 6.7039], [-7.7448, 6.7081, 7.1737], [1.5228, 2.8981, 7.4898], [-1.2734, 12.3044, 7.8059], [-5.615, 8.2482, 8.2757], [-3.9245, 10.4338, 8.9745], [4.0921, 6.0112, 9.6732], [1.9623, 1.9549, 10.1431], [-2.3793, 4.1561, 6.7039], [5.198, 6.7081, 7.1737], [4.7585, 9.5063, 7.4898], [1.9623, 5.6962, 7.8059], [-2.3793, 1.64, 8.2757], [-0.6888, 3.8256, 8.9745], [-2.3793, 6.0112, 9.6732], [5.198, 8.5631, 10.1431], [3.2643, 9.6777, 11.2399], [0.058, 12.3131, 12.0025], [0.0399, 8.2514, 12.5214], [-6.5219, 5.1525, 14.4603], [1.1618, 8.624, 15.2003], [-3.2217, 9.8038, 11.4356], [3.2352, 5.7788, 11.9926], [-6.4492, 8.2041, 12.5128], [6.5514, 4.8542, 14.2251], [-3.0941, 7.5882, 14.996], [3.1819, 3.2293, 14.9467], [-0.0404, 3.1927, 11.3629], [-3.2739, 5.7503, 11.9617], [6.5017, 8.1521, 12.5024], [-0.1137, 4.9998, 14.2696], [0.0896, 0.9983, 14.9704], [-3.532, 3.191, 14.976], [-4.9375, 4.7751, 10.4149], [1.9245, 7.5421, 10.8077], [0.859, 10.1287, 11.1767], [-7.1323, 5.8055, 11.9509], [-2.3709, 7.9112, 12.6507], [-1.1806, 10.4233, 13.0298], [1.5936, 6.7502, 13.5785], [2.1568, 9.7486, 13.4708], [0.8126, 11.9984, 14.3431], [-0.717, 7.2868, 14.8849], [3.8564, 9.6315, 15.442], [-1.695, 11.3849, 10.4522], [-4.5058, 7.5831, 10.7992], [4.0923, 3.5356, 11.3562], [5.829, 5.7808, 11.9029], [0.8267, 1.3622, 12.6339], [1.8074, 4.0028, 13.0441], [-4.8825, 6.6843, 13.5801], [-4.4303, 9.3652, 13.9471], [4.1667, 5.2522, 14.1673], [-7.1826, 7.5464, 14.8618], [-2.08, 9.6727, 15.423], [1.5425, 4.7654, 10.4281], [-1.2855, 0.9734, 10.8138], [-2.422, 3.5336, 11.3708], [-0.6641, 5.7801, 11.9348], [4.0959, 7.8949, 12.6574], [-4.7823, 3.9678, 13.0452], [8.0803, 6.5603, 13.5326], [-1.3886, 2.7182, 13.9633], [-2.5138, 5.252, 14.2215], [5.823, 7.4944, 14.7483], [0.9007, 3.1845, 15.4644]]}}}, "across [010]": {"the hops in one period of r²SCAN's route, each in some orientation and sense": [12, 7, 8, 6, 1, 3, 11, 10, 13], "limiting hop": {"r²SCAN": 12, "PBEsol": 13, "RPBE": 12}, "migration barrier, eV": {"r²SCAN": 1.58, "PBEsol": 1.73, "RPBE": 1.43, "spread": "0.30 eV, or 19% of their mean size"}, "activation energy, with its formation, eV": {"r²SCAN": 2.12, "PBEsol": 2.25, "RPBE": 1.79, "spread": "0.47 eV, or 23% of their mean size"}, "rates": {"r²SCAN unstable mode, i THz": 3.3, "r²SCAN Vineyard prefactor from form 1, in the fixed cell, THz": 34.0, "prefactor in a method with another limiting hop or lowest form, from r²SCAN's vibrations of those, as used, THz": {"PBEsol": 21.0, "RPBE": 110.0}, "log10 of the passages over one such saddle each way, per second, over the number of defects in the lowest form": {"100 °C": {"r²SCAN": -7.9, "PBEsol": -10.0, "RPBE": -5.3, "spread": 4.7}, "300 °C": {"r²SCAN": -0.4, "PBEsol": -1.9, "RPBE": 1.4, "spread": 3.3}, "400 °C": {"r²SCAN": 1.7, "PBEsol": 0.4, "RPBE": 3.3, "spread": 2.9}}}, "log10 of the defect's own diffusion coefficient at 300 °C, in cm²/s": {"r²SCAN": -15.3, "PBEsol": -16.5, "RPBE": -13.8}, "log10 of δD, in cm³/s": {"100 °C": {"r²SCAN": -36.2, "PBEsol": -38.5, "RPBE": -31.6, "spread": 6.9}, "300 °C": {"r²SCAN": -26.5, "PBEsol": -28.2, "RPBE": -23.5, "spread": 4.7}, "400 °C": {"r²SCAN": -23.7, "PBEsol": -25.3, "RPBE": -21.2, "spread": 4.1}}, "limiting saddle, in r²SCAN": {"moving atoms": [{"element": "Si", "off the straight line": 0.2, "neighbours": {"Pd": "1 at 2.29, 1 at 2.36, 1 at 2.41, 1 at 2.66"}, "Bader charge": 0.72}, {"element": "Pd", "off the straight line": 0.07, "neighbours": {"Si": "1 at 2.30, 1 at 2.42", "Pd": "1 at 2.69, 1 at 2.70, 1 at 3.03"}, "Bader charge": -0.39}], "structure": {"elements, in order": "Si12Pd24Si17Pd33", "positions": [[-6.4714, 4.4824, 6.5], [3.2357, 7.9219, 8.4796], [0.0, 10.4338, 8.9745], [-6.4714, 6.3375, 9.4694], [6.4714, 4.4824, 6.5], [-3.2357, 7.9219, 8.4796], [3.2357, 3.8256, 8.9745], [6.4714, 6.3375, 9.4694], [0.0, 4.4824, 6.5], [0.0, 1.3137, 8.4796], [-3.2357, 3.8256, 8.9745], [0.0, 6.3375, 9.4694], [0.8564, 10.7643, 6.7039], [-1.2734, 6.7081, 7.1737], [-1.7129, 9.5063, 7.4898], [-4.5091, 5.6962, 7.8059], [0.8564, 8.2482, 8.2757], [2.5469, 10.4338, 8.9745], [0.8564, 12.6194, 9.6732], [-1.2734, 8.5631, 10.1431], [4.0921, 4.1561, 6.7039], [-7.7448, 6.7081, 7.1737], [1.5228, 2.8981, 7.4898], [-1.2734, 12.3044, 7.8059], [-5.615, 8.2482, 8.2757], [-3.9245, 10.4338, 8.9745], [4.0921, 6.0112, 9.6732], [1.9623, 1.9549, 10.1431], [-2.3793, 4.1561, 6.7039], [5.198, 6.7081, 7.1737], [4.7585, 9.5063, 7.4898], [1.9623, 5.6962, 7.8059], [-2.3793, 1.64, 8.2757], [-0.6888, 3.8256, 8.9745], [-2.3793, 6.0112, 9.6732], [5.198, 8.5631, 10.1431], [3.2435, 9.7941, 11.3852], [0.0003, 12.3348, 11.9702], [0.0219, 8.1771, 12.3471], [-6.5114, 5.1401, 14.3578], [3.2896, 7.6386, 15.0049], [-3.1949, 9.7591, 11.5284], [3.2642, 5.7215, 11.9377], [-6.4585, 8.2403, 12.4906], [6.447, 4.9505, 14.3194], [-0.0317, 9.8344, 15.0599], [3.1737, 3.2083, 14.9016], [-0.0402, 3.2173, 11.4279], [-3.222, 5.8036, 11.996], [6.4997, 8.1935, 12.5067], [-0.3601, 6.1356, 14.5776], [0.094, 1.0624, 14.945], [-3.2832, 3.1272, 14.9433], [-4.9295, 4.8167, 10.4358], [2.0298, 7.5974, 10.744], [0.8601, 10.1273, 11.2492], [-7.1681, 5.7279, 11.9448], [-2.2913, 7.865, 12.8785], [-1.2501, 10.4788, 13.0584], [1.6171, 6.6962, 13.4258], [2.0312, 9.5293, 13.7622], [0.803, 11.9927, 14.3322], [0.8969, 7.8208, 15.7566], [4.1472, 9.81, 15.4937], [-1.712, 11.3654, 10.4514], [-4.3437, 7.6754, 10.784], [4.0982, 3.529, 11.2718], [5.8095, 5.7545, 11.9302], [0.8494, 1.3017, 12.6013], [1.8586, 3.9263, 12.9804], [-4.9267, 6.7143, 13.4492], [-4.4718, 9.4444, 13.7593], [4.0411, 5.3395, 14.2704], [-7.2035, 7.5482, 14.8481], [-2.303, 9.5962, 15.3665], [1.5231, 4.7801, 10.4065], [-1.2743, 0.9785, 10.7921], [-2.4273, 3.5524, 11.3073], [-0.6605, 5.7663, 11.9565], [4.0993, 7.9164, 12.646], [-4.6811, 3.971, 13.0509], [8.0344, 6.6086, 13.5484], [-1.2642, 2.735, 13.7707], [-2.4315, 5.2389, 14.2112], [5.7379, 7.467, 14.8838], [0.8757, 3.261, 15.4043]]}}}}, "for reference, copper's vacancy on (111), calculated alike": {"migration barrier, eV": {"r²SCAN": 0.74, "PBEsol": 0.75, "RPBE": 0.63}, "activation energy, with its formation, eV": {"r²SCAN": 1.61, "PBEsol": 1.68, "RPBE": 1.35}}, "doubts": ["Some of these results are doubtful; see the notes after them."], "notes_on_the_results": {"doubts": ["On the potential it also had a lower form that was too wide, deep or tangled to be followed.", "The crystal distorts easily: one vacancy or antisite can shift half of the bulk cell's atoms by about 0.08 Å or more, so its defects' energies and entropies may depend on the cell more than most crystals' do.", "The perfect crystal is close to unstable: its cell's softest vibration, of 0.4 THz, goes to 0.8i THz when its lengths grow by 1%. So its harmonic entropies and prefactors, and the numbers of defects and rates that rest on them, may be off tenfold or more."]}, "run_times": ["r²SCAN relaxation of the crystal, and its stresses in each functional, in the DFT code (9 atoms): 95 s on 16 vCPUs (AMD EPYC).", "r²SCAN relaxation of the clean face in the DFT code (29 atoms): 47 s on 16 vCPUs (AMD EPYC).", "r²SCAN relaxation (87 atoms): 47 s on 16 vCPUs (AMD EPYC).", "r²SCAN single point, with a search for lower electronic states, in the DFT code, 26 runs (86 to 87 atoms): 21 to 32 s each on one H100.", "PBEsol single point, with a search for lower electronic states, in the DFT code (87 atoms): 194 s on 16 vCPUs (Intel Xeon).", "RPBE single point, with a search for lower electronic states, in the DFT code, 26 runs (86 to 87 atoms): 15 to 27 s each on one H100.", "r²SCAN vibrations in the DFT code (87 atoms): 149 s on one H100.", "search for forms and paths on a learned potential (86 atoms): 2,146 s on 16 vCPUs (AMD EPYC).", "r²SCAN single points on proposed structures in the DFT code, 8 runs (86 atoms): 15 to 21 s each on one H100.", "r²SCAN relaxation, 13 runs (86 atoms): 9 to 19 s each on one H100.", "r²SCAN climbing-image elastic band in the DFT code, 19 runs (86 atoms): 21 to 63 s each on one H100.", "PBEsol single point, with a search for lower electronic states, in the DFT code, 25 runs (86 atoms): 14 to 22 s each on one H100.", "r²SCAN vibrations, for some of the atoms, in the DFT code, 16 runs (86 atoms): 104 to 119 s each on one H100."]}